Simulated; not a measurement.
{"defect": "As in place of Ga (an antisite)", "place": "6.2 Å into the GaAs from interface 2, the lower cation-terminated (001) face of GaAs under HfO₂", "stack": "HfO₂ on Ga-terminated GaAs(001)", "series": ["As on the Ga site of GaAs in a stack of HfO₂ on Ga-terminated GaAs(001), by its depth at interface 2, the lower cation-terminated (001) face of GaAs under HfO₂"], "model": "The clean cell has 215 atoms and is 11.3 × 11.3 Å in the plane. It repeats 15 Å of GaAs and 13 Å of amorphous HfO₂, with no vacuum. The cell is a periodic stack of 15 Å of GaAs(001), at its own r²SCAN lattice in the plane, and 13 Å of amorphous HfO₂, of about 9.5 g/cm³. The channel's two faces have 30 Ga–O and 2 Ga–H bonds. The film has just enough oxygen to close every shell. The learned potentials NEP89 and PET-MAD melted the film and cooled it over about 160 ps, with restraints that kept the faces' chosen bonds, the layers and a small dipole, and kept it from crystallising. It was chosen from several such quenches for a clean gap and a weak field in the channel, in r²SCAN. r²SCAN made and undid 12 defects in it, to let it settle, and relaxed its atoms and its period. A real interface has many local structures, and this is only one model.", "method": "Plane-wave PAW DFT in our DFT code, with waves that fade out about a cutoff of 510 eV and end at 561, the one k-point (¼, ¼, ¼) and 0.01 eV of Gaussian smearing. The meta-GGA r²SCAN and the screened hybrid HSE06 each relaxed all the atoms, at a fixed lattice. The learned potential PET-MAD, which knows no charge, relaxed 46 starts near this site and proposed 17 forms. Rough neutral single points, and then the relaxed states' orbitals, suggested which charges could be stable with the Fermi level between about -0.2 and 1.5 eV on HSE06's scale below. No charge past ±4 was tried, nor past ±2 in a cell that differs from the clean one only by an O atom or an added H. r²SCAN relaxed the likeliest forms, and some that were built by rule, with the charge +2, +1, 0, −1 or −2. In each charge that it held, it also relaxed any new form among the lowest two that another learned potential found from those forms and 32 or more distortions. That search had two rounds, whose starts and forms are counted together, repeats included. The second had more and other distortions, and handed up to twice as many forms to r²SCAN. HSE06 relaxed the lowest of them and further starts, with the charge +2, +1, 0, −1 or −2. Each charge's lowest state was then solved again, in every functional, with a free spin and a search for lower electronic states. A charge counts only if it stays at the defect. Its periodic images are removed by this study's own solution of Komsa and Pasquarello's model, with a Gaussian charge and a fitted dipole between layers of calculated permittivity, lined up at the far atoms. As a check, HSE06 relaxed each state again in a cell of twice the area, without that search. A layer's band edges are calculated apart, in the same functional on a k-mesh, and lined up by the potential at its inner atoms. They are the bulk material's, and lack a thin layer's confinement, though a monolayer's are those of the lone sheet. A crystal's have r²SCAN's shift from spin–orbit coupling, which nothing else has, and a glass's lie in the tails of its bands. No energy has vibrations or temperature.", "known_errors": "Against 10 measured levels of dangling bonds at Si and SiC under SiO₂, HSE06 was 0.58 eV off on average (28% of the gap). That failed our check, as it did no better between like cases than predicting no change. On Si its +1/0 levels were on average 0.31 eV too low (28%), and its 0/−1 levels 0.13 eV too high (12%). On SiC those of a C adatom over a second-layer C, which may not be the measured centre, were 2.01 eV too high (62%). Against 46 measured levels of main-group defects in bulk crystals, placed in the middle of such stacks' channels, HSE06 gave a value for 43, and was 0.13 eV off on average (7% of the gap). That missed our marks, but beat predicting no change between like cases. Against 24 measured levels of transition metals placed likewise, HSE06 was 0.18 eV off on average (13% of the gap). That passed our check. Against 9 measured levels in insulators, which are less surely assigned, HSE06 gave a value for 7, and was 0.54 eV off on average (8% of the insulator's calculated gap), mostly too low. That missed our marks, but beat predicting no change between like cases. Against 36 measured valence offsets at insulators, HSE06 was 0.73 eV off on average (36% of their size), mostly too low. That missed our marks, but beat predicting no change between like cases. HSE06's isotropic hyperfine couplings were a median of 22% from 9 measured ones. That missed our marks, but beat predicting no change between like cases. This stack's HSE06 barrier for holes from GaAs into amorphous HfO₂, as a mean over its interfaces, is 0.19 eV (8%) under the median of 3 laboratories' measurements, which span 0.8 eV. This stack's HSE06 barrier for electrons from the valence edge of GaAs into amorphous HfO₂, as a mean over its interfaces, is 0.06 eV (2%) over one laboratory's measurement. A 4×4 k-mesh moved r²SCAN's formation energies of seven defects by up to 0.03 eV (about 1%) in a stack on Si that is 12 Å wide, and a Si vacancy's by 0.18 eV (about 5%) in one of 11 Å. The search for forms had one round unless the method says two, and it can miss a lower one, above all in a glass. After one round, a harder search put some charge over 0.1 eV lower in r²SCAN in 18 of 70 random defects, by 0.55 eV on average (19% of those formation energies) and up to 1.3. After two, a third round did so in 8 of 50 others, by 0.47 eV on average (23% of those formation energies) and up to 1.0. A state with fewer than two unpaired electrons had our DFT code's light search for lower electronic states, and its standard one lowered none of 180 such states. In 139 defects, VASP's r²SCAN levels on the same structures differed by 0.02 eV on average (0.8% of the first layer's HSE06 gap).", "notes": ["At a level outside the gap of GaAs, one of the two charges would in time give its carrier to those bands. It stays at the defect here, since this thin cell's gap is wider or its own atoms hold it."], "conventions": "Edges, levels and orbitals count from each functional's own valence edge of GaAs, where that layer comes nearest to the defect. A formation energy has the Fermi level there, and exchanges atoms with grey As and α-Ga. A solid element has its r²SCAN structure, with rVV10 for As, a dense k-mesh, and no spin unless it's Cr, Mn, Fe, Co or Ni. A hybrid's energy for a metal is a doubtful zero, as the program often warned there of an unstable state, and its search lowered Co and Ni by 0.1 to 0.3 eV an atom. Atoms keep their numbers in the clean stack. The near atoms' places count from the defect's centre, with z across the layers. Each is at its periodic image nearest that, so a bond may cross the cell's edge. An IAO charge is an atom's charge in our DFT code's intrinsic atomic orbitals. A distortion includes any shift of whole layers against each other, which so small a cell can exaggerate.", "the_site_in_the_clean_stack_in_HSE06": {"atoms": [{"atom": "Ga38", "bonds_angstrom": ["As 2.446", "As 2.453", "As 2.455", "As 2.455"], "bond_angles_degrees": [107.6, 107.9, 109.3, 109.4, 110.7, 111.9], "iao_charge": 0.08}]}, "band_edges_eV": {"HSE06": {"GaAs": {"valence": 0.0, "conduction": 1.25}, "amorphous HfO₂": {"valence": -2.23, "conduction": 3.33}}, "HISS": {"GaAs": {"valence": 0.0, "conduction": 1.62}, "amorphous HfO₂": {"valence": -2.61, "conduction": 3.75}}, "TASK": {"GaAs": {"valence": 0.0, "conduction": 1.56}, "amorphous HfO₂": {"valence": -1.82, "conduction": 3.5}}, "r²SCAN": {"GaAs": {"valence": 0.0, "conduction": 0.85}, "amorphous HfO₂": {"valence": -1.68, "conduction": 2.77}}, "G₀W₀ from HSE06, in the bulk crystal, on HSE06's scale, with no like correction to the defect's levels": {"known_error": "G₀W₀'s edges aren't shown to be better than the hybrids'. It has no vertex terms or vibrations, its gap of Si is 1.41 eV, or 26% over the 1.12 measured at room temperature, and a start from r²SCAN made seven crystals' gaps 6 to 15% narrower.", "GaAs": {"valence": -0.58, "conduction": 0.91}}}, "lowest held charges as the Fermi level rises through the gap of GaAs": {"HSE06": ["+2", "+1", "0"], "HISS": ["+2", "+1", "0"], "TASK": ["+2", "+1", "0"], "r²SCAN": ["+2", "+1", "0"]}, "charge_transition_levels": [{"charges": "+2/+1", "eV": {"HSE06": 0.36, "HISS": 0.55, "TASK": 0.32, "r²SCAN": 0.08}, "against GaAs": {"in the gap": ["HSE06", "HISS", "TASK", "r²SCAN"]}, "in_HSE06": {"both_charges_can_be_the_lowest": true, "mass_weighted_distortion_angstrom_root_u": 2.0, "from the edges of GaAs, eV": {"over_valence": 0.36, "under_conduction": 0.89}, "from the edges of amorphous HfO₂, eV": {"over_valence": 2.58, "under_conduction": 2.97}, "at the fixed atoms of charge +2": {"vertical_level_eV": 0.58, "relaxation_energy_eV": 0.22}, "at the fixed atoms of charge +1": {"vertical_level_eV": 0.15, "relaxation_energy_eV": 0.21}, "eV in a cell of twice the area": 0.4}}, {"charges": "+1/0", "eV": {"HSE06": 0.74, "HISS": 0.96, "TASK": 0.75, "r²SCAN": 0.5}, "against GaAs": {"in the gap": ["HSE06", "HISS", "TASK", "r²SCAN"]}, "in_HSE06": {"both_charges_can_be_the_lowest": true, "mass_weighted_distortion_angstrom_root_u": 1.8, "from the edges of GaAs, eV": {"over_valence": 0.74, "under_conduction": 0.51}, "from the edges of amorphous HfO₂, eV": {"over_valence": 2.97, "under_conduction": 2.59}, "at the fixed atoms of charge +1": {"vertical_level_eV": 0.92, "relaxation_energy_eV": 0.17}, "at the fixed atoms of charge 0": {"vertical_level_eV": 0.58, "relaxation_energy_eV": 0.17}, "eV in a cell of twice the area": 0.77}}, {"charges": "0/−1", "eV": {"HSE06": 1.63, "HISS": 1.88, "TASK": 1.58, "r²SCAN": 1.41}, "against GaAs": {"over the conduction edge": ["HSE06", "HISS", "TASK", "r²SCAN"]}, "in_HSE06": {"both_charges_can_be_the_lowest": true, "mass_weighted_distortion_angstrom_root_u": 10.5, "note": "The two charges differ in their bonds, so the distortion and any relaxation energy include that rebonding, which may have a barrier.", "from the edges of GaAs, eV": {"over_valence": 1.63, "under_conduction": -0.38}, "from the edges of amorphous HfO₂, eV": {"over_valence": 3.86, "under_conduction": 1.7}, "at the fixed atoms of charge −1": {"vertical_level_eV": 1.11, "relaxation_energy_eV": 0.52}, "eV in a cell of twice the area": 1.67}}], "U = E(q+1) + E(q−1) − 2E(q), in eV, by q": {"+1": {"HSE06": 0.38, "HISS": 0.41, "TASK": 0.44, "r²SCAN": 0.42}, "0": {"HSE06": 0.89, "HISS": 0.91, "TASK": 0.83, "r²SCAN": 0.91}}, "charge_states": [{"charge": "+2", "formation_energy_eV": {"HSE06": 1.5, "HISS": 1.34, "r²SCAN": 1.91}, "in_HSE06": {"net_spin_moment_mu_B": 0, "atoms": [{"atom": "As216", "bonds_angstrom": {"As29": 2.461, "As47": 2.471, "As32": 2.474, "As46": 2.475}, "bond_angles_degrees": [107.4, 107.8, 109.8, 109.9, 110.5, 111.4], "iao_charge": 0.3}], "new_bonds_angstrom": {"As29–As216": 2.46, "As32–As216": 2.47, "As46–As216": 2.48, "As47–As216": 2.47}, "largest_move_of_a_host_atom_angstrom": {"within 5 Å": 0.09, "beyond": 0.09}, "localised_orbitals": [{"eV": 0.51, "spin": "both", "filling": 0.0, "share_on_the_near_atoms": 0.73, "largest_shares": {"As32": 0.13, "As29": 0.12, "As216": 0.12, "As46": 0.11}}], "included_correction_for_periodic_images_eV": 0.26, "near_atoms_angstrom": {"As216": [0.0, -0.01, 0.02], "As29": [-1.45, 1.35, -1.43], "As32": [1.43, -1.4, -1.45], "As47": [-1.45, -1.44, 1.42], "As46": [1.42, 1.42, 1.46], "Ga22": [0.05, 2.81, -2.75], "Ga24": [-0.09, -2.75, -2.88], "Ga33": [2.86, 2.81, -0.03], "Ga35": [2.83, -2.85, 0.08], "Ga37": [-2.86, 2.83, 0.04], "Ga56": [0.01, -2.86, 2.85], "Ga53": [-2.87, 0.05, 2.85], "Ga39": [-2.87, -2.86, -0.06], "Ga54": [-0.06, 2.84, 2.9], "Ga49": [2.83, -0.07, 2.93], "Ga21": [-2.82, -0.15, -2.99], "Ga17": [2.87, 0.05, -2.98]}}, "change of HSE06's formation energy in a cell of twice the area, eV": -0.06}, {"charge": "+1", "formation_energy_eV": {"HSE06": 1.86, "HISS": 1.89, "r²SCAN": 1.99}, "in_HSE06": {"net_spin_moment_mu_B": 1, "atoms": [{"atom": "As216", "bonds_angstrom": {"As47": 2.52, "As29": 2.525, "As46": 2.53, "As32": 2.564}, "bond_angles_degrees": [107.0, 108.6, 108.7, 109.5, 111.4, 111.6], "iao_charge": 0.22}], "new_bonds_angstrom": {"As29–As216": 2.52, "As32–As216": 2.56, "As46–As216": 2.53, "As47–As216": 2.52}, "largest_move_of_a_host_atom_angstrom": {"within 5 Å": 0.12, "beyond": 0.03}, "hirshfeld_spins": {"As32": 0.18, "As29": 0.14, "As46": 0.12, "As47": 0.12}, "hyperfine_couplings_MHz": [{"atom": "As216", "isotope": "As-75", "isotropic": 2839.1, "principal_values": [2829.5, 2841.5, 2846.3]}, {"atom": "As32", "isotope": "As-75", "isotropic": 273.5, "principal_values": [204.7, 206.5, 409.3]}, {"atom": "As29", "isotope": "As-75", "isotropic": 197.1, "principal_values": [143.2, 145.0, 303.0]}, {"atom": "As46", "isotope": "As-75", "isotropic": 110.9, "principal_values": [62.9, 63.9, 206.0]}], "localised_orbitals": [{"eV": 0.24, "spin": "up", "filling": 1.0, "share_on_the_near_atoms": 0.74, "largest_shares": {"As32": 0.16, "As29": 0.13, "As216": 0.12, "As46": 0.11}}, {"eV": 0.85, "spin": "down", "filling": 0.0, "share_on_the_near_atoms": 0.73, "largest_shares": {"As32": 0.14, "As29": 0.12, "As216": 0.11, "As46": 0.11}}], "included_correction_for_periodic_images_eV": 0.06, "near_atoms_angstrom": {"As216": [0.01, 0.0, 0.01], "As29": [-1.51, 1.39, -1.45], "As47": [-1.48, -1.44, 1.46], "As46": [1.44, 1.44, 1.51], "As32": [1.51, -1.43, -1.5], "Ga22": [0.01, 2.81, -2.74], "Ga24": [-0.04, -2.74, -2.88], "Ga33": [2.85, 2.8, -0.01], "Ga35": [2.84, -2.85, 0.04], "Ga56": [-0.01, -2.85, 2.85], "Ga39": [-2.86, -2.84, -0.03], "Ga37": [-2.88, 2.84, 0.02], "Ga53": [-2.88, 0.04, 2.85], "Ga54": [-0.04, 2.85, 2.9], "Ga49": [2.83, -0.04, 2.93], "Ga21": [-2.83, -0.11, -2.98], "Ga17": [2.89, 0.02, -2.98]}}, "change of HSE06's formation energy in a cell of twice the area, eV": -0.01, "higher_forms_without_the_electronic_search": {"r²SCAN": [{"eV_higher": 1.11, "net_spin_moment_mu_B": 1, "new_bonds_angstrom": {"As29–As216": 2.47, "As46–As216": 2.47, "As47–As216": 2.45}}, {"eV_higher": 1.21, "net_spin_moment_mu_B": 1, "new_bonds_angstrom": {"As16–As32": 2.48, "Ga24–As216": 2.68, "As29–As216": 2.44, "As47–As216": 2.45}, "broken_bonds_angstrom": {"As16–Ga24": 3.45}}]}}, {"charge": "0", "formation_energy_eV": {"HSE06": 2.6, "HISS": 2.85, "r²SCAN": 2.49}, "in_HSE06": {"net_spin_moment_mu_B": 0, "atoms": [{"atom": "As216", "bonds_angstrom": {"As47": 2.559, "As46": 2.569, "As29": 2.57, "As32": 2.63}, "bond_angles_degrees": [106.3, 107.2, 109.0, 110.0, 111.7, 112.6], "iao_charge": 0.17}], "new_bonds_angstrom": {"As29–As216": 2.57, "As32–As216": 2.63, "As46–As216": 2.57, "As47–As216": 2.56}, "largest_move_of_a_host_atom_angstrom": {"within 5 Å": 0.19, "beyond": 0.06}, "localised_orbitals": [{"eV": 0.65, "spin": "both", "filling": 1.0, "share_on_the_near_atoms": 0.74, "largest_shares": {"As32": 0.17, "As29": 0.12, "As216": 0.11, "As46": 0.1}}], "included_correction_for_periodic_images_eV": 0.0, "near_atoms_angstrom": {"As216": [0.0, 0.0, 0.0], "As47": [-1.51, -1.43, 1.49], "As46": [1.44, 1.46, 1.55], "As29": [-1.57, 1.42, -1.45], "As32": [1.58, -1.45, -1.53], "Ga22": [-0.03, 2.81, -2.73], "Ga24": [0.01, -2.73, -2.87], "Ga33": [2.83, 2.79, 0.02], "Ga56": [-0.04, -2.84, 2.84], "Ga39": [-2.86, -2.83, -0.01], "Ga35": [2.84, -2.85, 0.01], "Ga37": [-2.89, 2.85, 0.0], "Ga49": [2.82, -0.02, 2.92], "Ga53": [-2.9, 0.03, 2.86], "Ga54": [-0.03, 2.86, 2.91], "Ga21": [-2.84, -0.07, -2.97], "Ga17": [2.9, -0.01, -2.99]}}, "change of HSE06's formation energy in a cell of twice the area, eV": 0.02, "higher_forms_without_the_electronic_search": {"HSE06": [{"eV_higher": 0.22, "net_spin_moment_mu_B": 0, "new_bonds_angstrom": {"As29–As216": 2.45, "As32–As216": 2.44, "As46–As216": 2.45}}], "r²SCAN": [{"eV_higher": 0.29, "net_spin_moment_mu_B": 0, "new_bonds_angstrom": {"As29–As216": 2.45, "As46–As216": 2.46, "As47–As216": 2.45, "Hf189–O204": 2.54}}, {"eV_higher": 0.34, "net_spin_moment_mu_B": 0, "new_bonds_angstrom": {"As32–As216": 2.46, "As46–As216": 2.45, "As47–As216": 2.46}}, {"eV_higher": 0.9, "net_spin_moment_mu_B": 0, "new_bonds_angstrom": {"As16–As32": 2.49, "Ga24–As216": 2.47, "As29–As216": 2.43, "As47–As216": 2.46}, "broken_bonds_angstrom": {"As16–Ga24": 3.52}}]}}, {"charge": "−1", "formation_energy_eV": {"HSE06": 4.23, "HISS": 4.73, "r²SCAN": 3.9}, "in_HSE06": {"net_spin_moment_mu_B": 1, "atoms": [{"atom": "As216", "bonds_angstrom": {"As32": 2.47, "As46": 2.515, "As29": 2.541}, "bond_angles_degrees": [117.0, 117.9, 122.4], "iao_charge": 0.04}], "new_bonds_angstrom": {"As29–As216": 2.54, "As32–As216": 2.47, "As46–As216": 2.51}, "largest_move_of_a_host_atom_angstrom": {"within 5 Å": 0.28, "beyond": 0.08}, "hirshfeld_spins": {"As216": 0.33, "As29": 0.12, "As46": 0.1, "As32": 0.07}, "hyperfine_couplings_MHz": [{"atom": "As216", "isotope": "As-75", "isotropic": 1175.9, "principal_values": [1045.6, 1054.1, 1427.8]}, {"atom": "As29", "isotope": "As-75", "isotropic": 192.7, "principal_values": [154.3, 155.0, 268.8]}, {"atom": "As47", "isotope": "As-75", "isotropic": 129.6, "principal_values": [122.4, 123.6, 142.6]}, {"atom": "As32", "isotope": "As-75", "isotropic": 94.4, "principal_values": [76.5, 78.2, 128.5]}], "localised_orbitals": [{"eV": 0.18, "spin": "up", "filling": 1.0, "share_on_the_near_atoms": 0.7, "largest_shares": {"As216": 0.22, "As47": 0.14, "As29": 0.09, "As46": 0.07}}, {"eV": 0.37, "spin": "down", "filling": 1.0, "share_on_the_near_atoms": 0.73, "largest_shares": {"As216": 0.21, "As29": 0.11, "As47": 0.1, "As46": 0.09}}, {"eV": 1.17, "spin": "up", "filling": 1.0, "share_on_the_near_atoms": 0.72, "largest_shares": {"As216": 0.24, "As29": 0.13, "As46": 0.11, "As32": 0.08}}, {"eV": 1.98, "spin": "down", "filling": 0.0, "share_on_the_near_atoms": 0.62, "largest_shares": {"As216": 0.23, "As29": 0.08, "As46": 0.07, "As32": 0.05}}], "included_correction_for_periodic_images_eV": 0.07, "near_atoms_angstrom": {"As216": [0.63, 0.64, -0.59], "As47": [-1.27, -1.24, 1.27], "As32": [1.55, -1.46, -1.51], "As29": [-1.61, 1.41, -1.51], "As46": [1.54, 1.47, 1.6], "Ga39": [-2.78, -2.73, 0.1], "Ga56": [-0.14, -2.77, 2.77], "Ga53": [-2.79, -0.09, 2.76], "Ga24": [-0.06, -2.72, -2.84], "Ga22": [-0.07, 2.83, -2.74], "Ga33": [2.85, 2.82, 0.05], "Ga35": [2.82, -2.86, 0.08], "Ga37": [-2.9, 2.82, 0.0], "Ga54": [-0.03, 2.82, 2.9], "Ga49": [2.85, -0.06, 2.97], "Ga17": [2.9, -0.01, -2.98], "Ga21": [-2.89, -0.07, -2.98]}}, "change of HSE06's formation energy in a cell of twice the area, eV": 0.06, "higher_forms_without_the_electronic_search": {"HSE06": [{"eV_higher": 0.03, "net_spin_moment_mu_B": 1, "new_bonds_angstrom": {"As29–As216": 2.45, "As32–As216": 2.57, "As47–As216": 2.49}}], "r²SCAN": [{"eV_higher": 0.03, "net_spin_moment_mu_B": 1, "new_bonds_angstrom": {"As29–As216": 2.46, "As32–As216": 2.57, "As47–As216": 2.5, "Hf189–O204": 2.6}}, {"eV_higher": 0.08, "net_spin_moment_mu_B": 1, "new_bonds_angstrom": {"As29–As216": 2.52, "As46–As216": 2.54, "As47–As216": 2.47}}]}}], "to_add_to_HSE06's_formation_energies_eV": {"with Ga from GaAs that is in equilibrium with the element As": -0.93, "with As from GaAs that is in equilibrium with the element Ga": 0.93}, "HSE06's levels beyond that range, without the electronic search, eV": {"−1/−2": 1.79}, "agreement_of_the_functionals": {"formation_energies_of_one_sign": "4 of 4"}, "run_times": ["r²SCAN relaxation in our DFT code (215 atoms): 188 s on 16 vCPUs (AMD EPYC).", "search of the defect's forms with the learned potential PET-MAD, 2 runs (215 atoms): 100 to 138 s each on 16 vCPUs (AMD EPYC).", "r²SCAN single point with a search for lower states in our DFT code (215 atoms): 187 s on 32 vCPUs (AMD EPYC).", "r²SCAN rough single points on the proposed forms in our DFT code, 4 runs (215 atoms): 63 to 269 s each on 16 vCPUs (AMD EPYC 9755, Intel Xeon 6975P-C).", "r²SCAN relaxation in our DFT code, 30 runs (215 atoms): 12 to 31 s each on one H100.", "relaxations with a learned potential, and not DFT, 8 runs (215 atoms): 4 to 14 s each on one shared H100.", "r²SCAN single point with a search for lower states in our DFT code, 4 runs (215 atoms): 19 to 29 s each on one H100.", "HSE06 relaxation in our DFT code (215 atoms): 30 s on one H200.", "HSE06 single point with a search for lower states in our DFT code (215 atoms): 75 s on one H200.", "HSE06 relaxation in our DFT code, 12 runs (215 to 430 atoms): 22 to 146 s each on one H100.", "HSE06 single point with a search for lower states in our DFT code, 9 runs (215 atoms): 62 to 70 s each on one H100.", "HISS single point with a search for lower states in our DFT code, 4 runs (215 atoms): 75 to 88 s each on one H100.", "HISS single point with a search for lower states in our DFT code (215 atoms): 84 s on one H200.", "TASK single point with a search for lower states in our DFT code, 4 runs (215 atoms): 19 to 30 s each on one H100.", "TASK single point with a search for lower states in our DFT code (215 atoms): 180 s on 32 vCPUs (AMD EPYC)."]}